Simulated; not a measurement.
{"property": "capture of carriers at a defect's level", "host": "silicon", "formula": "Si", "space_group": "Fd-3m", "defect": "Mg on a site of Si", "symbol": "Mg_Si", "level": "(0/-1)", "series": ["Capture at the levels of Mg_Si in silicon", "Capture at the (0/-1) level of Mg_Si in silicon, alone and with a neighbouring defect", "Capture at the (0/-1) level of defects on a site of Si in silicon", "Capture at the (0/-1) level of Mg on a group-IV site, in several hosts"], "method": "Every value is calculated by DFT, and not measured, in our plane-wave PAW DFT code. Each is under its method's name: the screened hybrid HSE06; DD-r²SCAN, which is r²SCAN with a share of 1/ε∞ = 0.089 of unscreened exact exchange; the middle-range hybrid HISS; or plain r²SCAN, whose gap is too narrow. The cell has 216 sites, on r²SCAN's lattice, with a shifted 2×2×2 k-mesh and smooth cutoffs centred on 300 eV (HSE06, DD-r²SCAN, HISS and r²SCAN). Each charge's start came from a search of many sites, shapes and spins in r²SCAN and HSE06. HSE06 relaxed those starts. To find two states that a downhill path joins, one charge's structure is then given the other charge and relaxed. Each method relaxed both states at those spins, and followed each along the line through the minima, with closed shells kept unpolarised. Lower electronic states were searched for at both minima's structures, and not at the other points. The points take a looser SCF tolerance than the default, which moved a test's energy by under 0.2 meV. Where the carrier leaves its orbital on the defect, the difference of the two curves is extended as a straight line. Levels have Kumagai and Oba's correction (Phys. Rev. B 89, 195205), and count from that method's own band edges. Cross-sections follow Alkauskas, Yan and Van de Walle (Phys. Rev. B 90, 075202), on each method's anharmonic curves. All take HSE06's electron–phonon coupling with the bands within 26 meV of the edge, uncorrected for the cell's charge, and a point charge's Sommerfeld factor at HSE06's harmonic mean mass. That analysis is by our own code. There is no spin–orbit coupling, dispersion term, vibrational entropy or narrowing of the gap by vibrations.", "lab_check": {"result": "This kind missed most of the marks that were set before it was compared with measurements. Only its levels passed. The figures are HSE06's, mostly for Si, Ge and GaN, and no gate oxide or silicon nitride was checked.", "levels": "Passed in HSE06 and DD-r²SCAN, and missed in the other two. 55 of 57 were found, and missed by 0.13 eV on average (10% of the gap), and by up to 0.67. DD-r²SCAN's missed by 0.13, HISS's by 0.18 and r²SCAN's by 0.28. Differences within a host missed by 0.14 eV, which is 90% of their mean size, though those over 0.2 eV had the right sign in 93% of pairs. The only three in oxides (Ga₂O₃ and ZnO) were all about 0.4 eV too shallow (34 to 71% of their depth). HSE06's gaps of GaN and AlN are 8% too narrow, and the other hybrids' 5 to 16% too wide. Oxides' gaps may be further off.", "relaxation_energies": "Missed. 20 were too large by 0.17 eV on average (53% of the measured mean), as an offset and not a factor, and the other hybrids' were larger still. In GaN about 0.07 eV of that comes from how the measured ones are defined. Changes within a host were good to 28%, and those over 0.1 eV had the right sign in 96% of pairs. Ten phonon energies were 37% too low, largely as they leave out the ions beyond the cell.", "light": "Missed. All 16 energies were too low, by 0.45 eV on average (17%; DD-r²SCAN's missed by 12% and HISS's by 11%) and by up to 1.3 in ZnO, though changes over 0.2 eV within a host all had the right sign. Ten widths in GaN were within 11% on average, but their order was unreliable.", "cross_sections": "Missed badly. 30 of 44 got a value. The 16 that release under three times their relaxation energy were off by a median factor of 10, and by up to 10⁵. The other 14 were off by a median factor of about 6,000, and by up to 10¹⁰ or more, nearly all too low, as were all 7 at attractive centres.", "barriers": "Missed. The cross-sections' own had a value for only 11, which missed by 0.02 eV on average, or as much as their size. Of the 16 classical barriers on the curves, 8 were under 0.1 eV, and the rest were 0.12 to 2.3 eV. So a high barrier or a small cross-section here doesn't show that the real capture is slow."}, "known_error": "A random sample, of 69 levels of 25 defects, was repeated in HSE06 in a cell about twice as large, at one k-point. In gaps over 2 eV the levels moved by 0.3% of the gap on average, the relaxation energies by 1.5% of their mean and the barriers by 5% of theirs. In narrower gaps those were 1.3%, 7% and 27%, the last mostly in a few cases. Cross-sections typically moved under twofold, but at worst by over 10⁵ (in Ge). By the later, fuller set of those repeats, about one in nine distances between the minima, and one in seven Huang–Rhys factors, moved by 10% or more. Searching 26 crossings in all coordinates changed their barriers by about 20% of their mean, and lowered 5 by over 0.1 eV. In a small cell, VASP's HSE06 repeated 172 sums of the two relaxation energies to 0.3% of their mean in the wider gaps, and to 0.5% in the narrower. In one more it ended in another electronic state, and was 55% higher. A barrier that rests on an extended curve is rough. Searching 47 defects again, with three times the random moves, found a state that was over 0.1 eV lower at 5 of their 154 stable charges (3%), all in oxides.", "definitions": "Q is the mass-weighted distance along the straight line from the higher charge's minimum (x = 0) to the lower's (x = 1). A charge's relaxation energy is its energy at the other's structure above its own minimum. Its phonon energy is from the cell's curvature along Q about that minimum, and its Huang–Rhys factor counts the phonons in its relaxation. A barrier on the curves is the least classical energy at which the two states meet, with the carrier at its band's edge. Tunnelling or a crossing off the line can make a real activation energy far lower, and a repulsive centre's field adds to it. Marcus's is (released − λ)²/4λ, for the mean relaxation energy λ, where the two are within twofold. A capture is inverted if it releases more than the final charge's relaxation energy. Light's energies are vertical ones, between the level and that band's edge. They're given where they lie in the gap and both charges keep the carrier on the defect, and don't show that it glows. A width is at half height, for a Gaussian. It takes one vibration along the line for all those in the cell, and so is narrower than they would give wherever soft and stiff ones both take part. A cross-section is for direct capture by many phonons alone, into one final structure, and is the coefficient over √(3kT/m), with the density-of-states mass. It leaves out capture through excited or hydrogen-like states, other vibrations, Auger capture and light, so a real one can be far larger. The carrier is taken to be in its band, though many oxides trap holes by themselves. A host's atom between the sites, with an empty site beside it, has sometimes just swung aside by about 1 Å, with its bonds whole. A small v is a vacancy.", "notes_with_values_in_HSE06_unless_they_name_another_method": ["Some of these results are doubtful; see the notes after them."], "band_gap_eV": {"HSE06": 1.14, "DD-r²SCAN": 1.15, "HISS": 1.42, "r²SCAN": 0.77}, "level_above_valence_band_eV": {"HSE06": 0.46, "DD-r²SCAN": 0.45, "HISS": 0.62, "r²SCAN": 0.33}, "distance_between_the_minima_u½Å": {"HSE06": 1.42, "DD-r²SCAN": 1.36, "HISS": 2.15, "r²SCAN": 1.14}, "longest_move_of_an_atom_Å": {"HSE06": 0.1, "DD-r²SCAN": 0.1, "HISS": 0.15, "r²SCAN": 0.07}, "states": [{"charge": 0, "net_spin_μB": 2, "structure_in_HSE06": "One Mg lies on a 4-fold site of Si, with 4 Si at 2.49 to 2.61 Å.", "relaxation_energy_eV": {"HSE06": 0.12, "DD-r²SCAN": 0.1, "HISS": 0.17, "r²SCAN": 0.07}, "phonon_energy_meV": {"HSE06": 21, "DD-r²SCAN": 20, "HISS": 26, "r²SCAN": 21}, "Huang_Rhys_factor": {"HSE06": 5.7, "DD-r²SCAN": 5.1, "HISS": 6.4, "r²SCAN": 3.4}}, {"charge": -1, "net_spin_μB": 1, "structure_in_HSE06": "One Mg lies on a 4-fold site of Si, with 4 Si at 2.50 to 2.65 Å.", "relaxation_energy_eV": {"HSE06": 0.15, "DD-r²SCAN": 0.14, "HISS": 0.17, "r²SCAN": 0.06}, "phonon_energy_meV": {"HSE06": 27, "DD-r²SCAN": 27, "HISS": 29, "r²SCAN": 25}, "Huang_Rhys_factor": {"HSE06": 5.6, "DD-r²SCAN": 5.1, "HISS": 5.8, "r²SCAN": 2.2}}], "electron_capture": {"reaction": "Mg_Si(0) + e⁻ → Mg_Si(-1)", "centre": "neutral", "energy_released_eV": {"HSE06": 0.68, "DD-r²SCAN": 0.69, "HISS": 0.79, "r²SCAN": 0.45}, "barrier_rests_on_an_extended_curve_in": "HSE06, DD-r²SCAN, HISS and r²SCAN", "barrier_on_the_curves_eV": {"HSE06": "0.4 to 0.8, by where the extension begins", "DD-r²SCAN": "0.5 to 1.0, by where the extension begins", "HISS": "0.4 to 0.6, by where the extension begins", "r²SCAN": "0.6 to over 2.5, by where the extension begins"}, "Marcus's_barrier_eV": {"HSE06": 0.55, "DD-r²SCAN": 0.68, "HISS": 0.58, "r²SCAN": 0.59}, "emitted_light_eV": {"HSE06": 0.53, "DD-r²SCAN": 0.55, "HISS": 0.62, "r²SCAN": 0.39}, "absorbed_light_that_frees_the_carrier_eV": {"HSE06": 0.8, "DD-r²SCAN": 0.8, "HISS": 0.96, "r²SCAN": 0.51}, "no_cross_section": "The curves give none."}, "hole_capture": {"reaction": "Mg_Si(-1) + h⁺ → Mg_Si(0)", "centre": "attractive", "energy_released_eV": {"HSE06": 0.46, "DD-r²SCAN": 0.45, "HISS": 0.62, "r²SCAN": 0.33}, "barrier_rests_on_an_extended_curve_in": "HSE06, DD-r²SCAN, HISS and r²SCAN", "barrier_on_the_curves_eV": {"HSE06": 0.41, "DD-r²SCAN": 0.53, "HISS": 0.62, "r²SCAN": 0.47}, "Marcus's_barrier_eV": {"HSE06": 0.2, "DD-r²SCAN": 0.23, "HISS": 0.31, "r²SCAN": 0.28}, "emitted_light_eV": {"HSE06": 0.34, "DD-r²SCAN": 0.35, "HISS": 0.46, "r²SCAN": 0.26}, "its_width_at_0_K_eV": {"HSE06": 0.11, "DD-r²SCAN": 0.1, "HISS": 0.12, "r²SCAN": 0.08}, "absorbed_light_that_frees_the_carrier_eV": {"HSE06": 0.61, "DD-r²SCAN": 0.59, "HISS": 0.79, "r²SCAN": 0.38}, "doubts_on_the_cross_section": "In HSE06 the capture releases over three times its relaxation energy, where one vibration gives far too little, and other routes usually take over. An attractive centre often captures much faster through its hydrogen-like states.", "direct_multiphonon_cross_section_at_300_K_cm²": {"HSE06": 4.9e-17, "DD-r²SCAN": 1.2e-17, "HISS": 1.2e-18, "r²SCAN": 5.2e-17}, "its_range_among_the_hybrids_in_decades": 1.6, "in_HSE06": {"coupling_eV_per_u½Å": 0.046, "coupling_taken_at": "Mg_Si(-1)", "Sommerfeld_factor_at_300_K": 6.9, "coefficient_at_300_K_cm³_per_s": 7.6e-10, "cross_section_cm²": {"150 K": 9e-18, "450 K": 1.9e-16}, "its_activation_energy_near_300_K_eV": 0.08}}, "agreement_between_methods": {"the_level_lies": {"in the gap's lower half": "HSE06, DD-r²SCAN, HISS and r²SCAN"}, "the_electron's_capture_is": {"inverted": "HSE06, DD-r²SCAN, HISS and r²SCAN"}, "the_hole's_capture_is": {"inverted": "HSE06, DD-r²SCAN, HISS and r²SCAN"}, "range_of_λ_among_the_hybrids_as_percent_of_its_mean": 33}, "atoms_in_HSE06": {"orbital_that_takes_the_carrier": "By Löwdin's projections at x = 0.5 and one k-point, which can make like atoms differ, it has 29% on Si2 (mostly p) and 23% on Si3 (mostly p), and 10% on the half of the atoms that is furthest from the defect.", "bonds_and_near_distances_that_change_most_Å_from_0_to_-1": ["Si3–Mg1 2.606 → 2.501", "Si2–Mg1 2.606 → 2.502", "Si4–Mg1 2.606 → 2.655", "Si5–Si7 2.361 → 2.335", "Si6–Si8 2.361 → 2.335", "Si5–Si3 2.336 → 2.317"], "columns": "atom | place at x = 0, in Å from the defect's middle | move to x = 1, in Å | moments at x = 0 and 1, in μB", "nearest_atoms": ["Mg1 | 0.00 0.00 0.00 | -0.01 -0.01 0.02 | 0.20 0.10", "Si1 | 1.44 1.44 -1.44 | -0.02 -0.03 -0.03 | 0.02 0.03", "Si2 | -1.53 1.45 1.53 | 0.03 -0.04 -0.09 | 0.28 0.03", "Si3 | 1.45 -1.53 1.53 | -0.04 0.03 -0.09 | 0.28 0.03", "Si4 | -1.53 -1.53 -1.45 | -0.01 -0.01 -0.06 | 0.28 0.36", "Si5 | 2.72 -2.75 0.00 | 0.03 -0.02 0.04 | 0.04 0.00", "Si6 | -2.75 2.72 0.00 | -0.02 0.03 0.04 | 0.04 0.00", "Si7 | 4.08 -4.11 1.37 | 0.02 -0.02 0.00 | 0.03 0.00", "Si8 | -4.11 4.08 1.37 | -0.02 0.02 0.00 | 0.03 0.00"]}, "curves_in_HSE06": {"columns": "x | Q in u½Å | the cell's energy in eV above its own minimum, of Mg_Si(0) | of Mg_Si(-1). Brackets mark a point that the curve leaves out, as one charge's electrons are changing their state there or before it, and a dash one that wasn't obtained.", "points": ["-4.62 | -6.54 | 2.570 | –", "-3.38 | -4.78 | 1.387 | –", "-2.29 | -3.25 | 0.626 | –", "-1.13 | -1.60 | 0.140 | (0.380)", "0.00 | 0.00 | 0.000 | (0.152)", "0.25 | 0.35 | 0.006 | 0.091", "0.50 | 0.71 | 0.027 | 0.042", "0.75 | 1.06 | 0.064 | 0.011", "1.00 | 1.42 | 0.118 | 0.000", "1.91 | 2.70 | (0.333) | 0.157", "2.75 | 3.90 | – | 0.620", "3.58 | 5.07 | – | 1.417", "4.43 | 6.27 | – | 2.617"]}, "host_crystal": {"primitive_cell_Å": ["0.0000 2.7221 -2.7221", "-2.7221 -2.7221 0.0000", "0.0000 2.7221 2.7221"], "supercell_matrix": [[-3, -6, -3], [-3, 0, 3], [-3, 0, -3]], "nearest_image_Å": 16.3, "means_over_directions_in_HSE06": {"optical_permittivity": 11.22, "static_permittivity": 11.2}, "masses_of_one_band_and_valley_in_HSE06": {"electron": {"density_of_states": 0.32, "harmonic_mean": 0.26}, "hole": {"density_of_states": 0.57, "harmonic_mean": 0.22}}}, "notes_on_the_results": {"notes_with_values_in_HSE06_unless_they_name_another_method": ["Mg_Si(0) has parallel spins that are shared among several atoms, which a hybrid's single determinant may favour too much.", "In HSE06, DD-r²SCAN and r²SCAN the range of the electron's barrier includes an extension from a point at which two orbitals seem to mix, which tends to be too high.", "In HSE06, DD-r²SCAN and HISS the carrier changes its orbital on the defect between the minima. The curves keep to one orbital, so barriers beyond that change are less sure.", "In r²SCAN the curves leave out one or more points at or between the minima, from where the energy or slope breaks from their trend, so barriers beyond that are less sure."]}, "run_times": ["HSE06 relaxation and search for lower electronic states in our DFT code, 3 runs (216 atoms): 41 to 47 s each on one H200.", "HSE06 in our DFT code: both charges' relaxations, the points of both curves, and the searches for lower electronic states (216 atoms): 355 s on one H200.", "HSE06 relaxation of the perfect supercell, and band edges in the primitive cell, in our DFT code (216 atoms): 23 s on one H200.", "HSE06 electron–phonon couplings with the band edges in our DFT code (216 atoms): 141 s on one H200.", "DD-r²SCAN in our DFT code: both charges' relaxations, the points of both curves, and the searches for lower electronic states (216 atoms): 422 s on one H200.", "DD-r²SCAN relaxation of the perfect supercell, and band edges in the primitive cell, in our DFT code (216 atoms): 19 s on one H200.", "HISS in our DFT code: both charges' relaxations, the points of both curves, and the searches for lower electronic states (216 atoms): 529 s on one H200.", "HISS relaxation of the perfect supercell, and band edges in the primitive cell, in our DFT code (216 atoms): 29 s on one H100.", "r²SCAN in our DFT code: both charges' relaxations, the points of both curves, and the searches for lower electronic states (216 atoms): 2,443 s on 32 vCPUs (AMD EPYC).", "r²SCAN relaxation of the perfect supercell, and band edges in the primitive cell, in our DFT code (216 atoms): 36 s on 32 vCPUs (AMD EPYC)."]}